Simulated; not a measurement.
{"formula": "Sc4Mg3Co2", "space_group": "P2/m", "property": "Bader charges", "method": {"name": "r²SCAN, with Bader's analysis of the density", "program": "our DFT code", "known_error": "In our tests on over 100 crystals, our DFT code's and VASP's mean charges of an element differed by 0.01 e in the median, and by about 0.3 e at most, in perchlorates, where our DFT code's match a calculation with all the electrons."}, "notes": ["Sites are numbered by element in the order of the structure's list, and are given only where an element's atoms differ by 0.05 e or more.", "A Bader charge is not an oxidation state: in a salt it's usually smaller, and in an alloy it also counts how the atoms share the space.", "Our own script averages the atoms' charges, and gives any maximum of the density on a bond between two like atoms of a non-metal or metalloid to those atoms.", "Electrons between the atoms, as in an electride, count as an atom's unless the density has a maximum there.", "The remaining notes are on the crystal's structure and ground state.", "r²SCAN puts the magnetic metals Cr, Fe and Co too low in energy beside many of their compounds, so one that has been made can seem unstable, most of all where that element is among its competing phases.", "r²SCAN can give a metal moments that are too large, or that the real one lacks, and can choose the wrong order."], "caution": "The crystal's structure or ground state is in some doubt; see the notes after the results.", "values": {"mean_charges_e": {"Sc": 1.2, "Mg": 0.12, "Co": -2.56}, "charges_of_unlike_sites_e": {"Sc1": 1.05, "Sc2": 1.35, "Mg1": 0.54, "Mg2": -0.08}, "mean_basin_volumes_Å3": {"Sc": 15.0, "Mg": 21.2, "Co": 30.3}, "electrons_outside_the_atoms_per_formula_unit": 0.04}, "structure": {"cell": {"a": 7.363, "b": 3.364, "c": 7.918, "beta": 109.78}, "sites": [["Sc", "2m", 0.0983, 0, 0.7203], ["Sc", "2m", 0.3971, 0, 0.1699], ["Mg", "1b", 0, 0.5, 0], ["Mg", "2n", 0.2917, 0.5, 0.4935], ["Co", "2n", 0.3475, 0.5, 0.8904]], "relaxed_in": "r²SCAN", "starting_structure": "a calculated one, made by putting other elements into a structure from the Materials Project or the Crystallography Open Database and relaxing it with the learned potential PET-OMat"}, "ground_state": {"method": "r²SCAN", "program": "our DFT code", "energy_above_hull_meV_per_atom": 85, "magnetic_order": "antiferromagnetic", "kind_of_order_is_decided_in_this_method": false}, "notes_on_the_results": {"notes": ["The density has maxima away from the nuclei, whose 0.04 electrons per formula unit belong to no atom.", "The remaining notes are on the crystal's structure and ground state.", "The magnetic order is undecided, since the lowest states are too close to rank with confidence."]}, "run_times": {"this_property": ["Our DFT code, r²SCAN single point with Bader charges (18 atoms, 264 k-points, spin-polarised): 66 s on 16 vCPUs (AMD EPYC)."]}}